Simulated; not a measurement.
{"series": "Core levels after a step on bare Cu(111): MH₄ dissociates at its bond to H", "what_changes": "the central atom M", "about": "These values are gathered from the members' own records, and the series may have further members that aren't given here. A pair of members is compared in the methods that have both. The methods disagree on it if two put it in opposite orders, each by more than any stated margin, and it's otherwise too close to tell if one is within that margin. Signs are counted likewise. A percentage is null where the mean size is within the margin. Agreement between methods doesn't show that they're right.", "quantities": [{"quantity": "shift from the substrate's own line, of a surface atom that the species has changed, in eV", "methods_and_checks": ["Plane-wave PAW DFT in VASP 6.6.1, as the difference of total energies with and without a core hole, corrected on a surface for the hole's periodic images. Each functional takes the same structure, which r²SCAN+rVV10 in our DFT code relaxed, mostly from a learned potential's proposal. Each element's binding energies are tied to one measured line, so the functionals' agreement on their size shows little, and it's their changes between members that test them. The runs have a frozen core, and on our test molecules r²SCAN's 2p shifts of Al, Si, P and S were on average 6 to 7% larger than all-electron PySCF's, by up to 0.6 eV, and some metals' were off by as large a share or more. A small shift whose initial- and final-state parts nearly cancel can be off by a larger one. A member with unlike atoms of an element gives the sort that its note names. Unless the quantity names an element, that atom can be of another element from one member to the next, as the one that binds comes first. Outside metals each face has its own zero, its vacuum level, so a change of binding energy between faces includes that of their potentials, and spectra wouldn't show it as it stands. Members can differ in their site and coverage, and their own records have the known errors."], "members": [{"member": "Ge", "note": "2p3/2 of surface Cu bonded to 9 Cu, and to Ge of the species; its sort is unchecked against measurements", "r²SCAN": 0.07, "RPBE": 0.08, "PBEsol": 0.07}, {"member": "Si", "note": "2p3/2 of surface Cu bonded to H and 9 Cu, and to Si of the species; its sort is unchecked against measurements", "r²SCAN": 0.12, "RPBE": 0.12, "PBEsol": 0.14}], "agreement": {"margin": 0.1, "all methods": {"on_each_member's_sign": {"agree": 1, "disagree": 0, "too_close_to_tell": 1}, "on_each_pair's_order": {"agree": 0, "disagree": 0, "too_close_to_tell": 1}}, "RPBE against r²SCAN": {"on_each_member's_sign": {"agree": 1, "disagree": 0, "too_close_to_tell": 1}, "on_each_pair's_order": {"agree": 0, "disagree": 0, "too_close_to_tell": 1}, "mean_difference": 0.005, "mean_absolute_difference_as_percent_of_the_mean_size": null, "mean_absolute_difference_in_changes_between_members_as_percent_of_their_mean_size": null}, "PBEsol against r²SCAN": {"on_each_member's_sign": {"agree": 1, "disagree": 0, "too_close_to_tell": 1}, "on_each_pair's_order": {"agree": 0, "disagree": 0, "too_close_to_tell": 1}, "mean_difference": 0.01, "mean_absolute_difference_as_percent_of_the_mean_size": null, "mean_absolute_difference_in_changes_between_members_as_percent_of_their_mean_size": null}}}]}